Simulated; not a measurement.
{"formula": "Pd4AgAu", "space_group": "Cmmm", "property": "orbital make-up of the electronic states", "method": {"name": "r²SCAN, with Löwdin's projections of the states", "program": "our DFT code", "known_error": "In our tests on 61 crystals, our DFT code and VASP agreed within 0.05 eV on a centre and 1 point on a share nine times in ten, but another choice of orbitals often changes a share by 10 to 60% of itself, and typically moves a centre by 0.1 eV, or by 0.3 for an early metal's d and 0.7 for a metal's p."}, "notes": ["Our DFT code projects the states on free atoms' orbitals, made orthogonal by Löwdin's method, and our own script averages over energy, so counts and shares are approximate.", "A shell's centre is the mean energy of the middle 80% of its filled states, over all its element's atoms, and its marks are the means around their 10% and 90% points. Its count includes its share of the bonds, so a formally empty shell has one too.", "Energies are from the Fermi level, and states are counted down to −12 eV. A shell may have gaps between its marks, so its centre is a mean and needn't be a level. Weight in a distant band can pull a mark far out, and the centre too.", "Densities of states are of both spins, and are converged to about 5%, except beside narrow peaks and in dips. Those at the Fermi level are averaged over about 0.1 eV, so beside a steep edge they take in its tail.", "The rest of the states lies in shells that aren't named, such as most elements' outer s, or in no orbital, as between the atoms. Most metals' empty p shells aren't projected on, so their neighbours' counts and shares take in part of that weight.", "These states are calculated without spin–orbit coupling, which would split Au 5d."], "structure": {"cell": {"a": 3.948, "b": 12.048, "c": 3.959}, "sites": [["Pd", "4i", 0, 0.331, 0], ["Pd", "4j", 0, 0.1697, 0.5], ["Ag", "2a", 0, 0, 0], ["Au", "2c", 0.5, 0, 0.5]], "relaxed_in": "r²SCAN", "starting_structure": "a calculated one from the Alexandria database"}, "values": {"filled_shells": {"Pd 4d": {"electrons_per_atom": 9.4, "centre_eV": -2.16, "lower_mark_eV": -4.4, "upper_mark_eV": -0.4}, "Ag 4d": {"electrons_per_atom": 9.8, "centre_eV": -4.16, "lower_mark_eV": -5.5, "upper_mark_eV": -2.0}, "Au 5d": {"electrons_per_atom": 9.7, "centre_eV": -3.95, "lower_mark_eV": -5.5, "upper_mark_eV": -1.5}}, "states_at_the_fermi_level_per_eV_per_atom": 0.96, "mean_states_per_eV_per_atom_in_ranges_from_the_fermi_level": {"−1.5 to 0 eV": 1.76, "−0.3 to 0 eV": 1.71, "0 to 0.3 eV": 0.59, "0 to 1.5 eV": 0.33}, "shares_at_the_fermi_level_percent": {"Pd 4d": 85, "Au 5d": 6, "Ag 4d": 2, "the rest": 8}, "states_at_the_fermi_level_per_eV_per_atom_of_its_element": {"Pd 4d": 1.22, "Ag 4d": 0.092, "Au 5d": 0.32}}, "ground_state": {"method": "r²SCAN", "program": "our DFT code", "energy_above_hull_meV_per_atom": 14, "magnetic_order": "none"}, "notes_on_the_results": {"notes": ["Within 1.5 eV of the Fermi level the density of states, per eV and atom and averaged over about 0.1 eV, is highest (2.09) at −0.45 eV. Within 1.5 eV of the Fermi level it is lowest (0.23) at +0.60 eV."]}, "run_times": {"this_property": ["Our DFT code, r²SCAN single point with density of states (6 atoms, 900 k-points, 5,508-point k-mesh for the density of states): 24 s on 16 vCPUs (AMD EPYC)."]}}